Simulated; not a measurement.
{"formula": "BaSrMn2O5", "space_group": "P4/mmm", "property": "lattice thermal conductivity", "of": {"temperature_K": 600}, "method": {"name": "the phonons' Boltzmann equation with three-phonon, four-phonon and isotope scattering but none by spins, and wave-like tunnelling between branches, on forces from r²SCAN+U", "program": "The DFT code, phono3py 4.13 and FourPhonon 1.3, with our own scripts for the force constants", "known_error": "In our test of r²SCAN near 300 K on 7 crystals with such strongly damped phonons, it was typically a factor of 1.4 from the measured value, and mostly too low. None of those was a metal or a magnet, or held hydrogen."}, "notes": ["Ba and Sr are ordered here on sites with like surroundings, over which a real sample may mix them at random. The conductivity is the ordered model's. Scattering by disorder is left out, so the disordered alloy's may be several times lower, above all where it mixes unlike masses.", "The conductivity is a mean over directions, for the perfect lattice as it is at 0 K, whether or not that survives to this temperature.", "The force constants were fitted to the forces in 46 randomly displaced supercells, with Born charges found by perturbation theory with PBEsol+U, on the crystal as relaxed in that, with a U of 3.9 eV on Mn.", "The forces are those of the antiferromagnetic state that was calculated, at 0 K. Heat that the spins carry is left out, and so is their scattering of phonons. That scattering would lower the lattice's part, above all where the spins are disordered. In our test at 300 K, MnF₂, MnO and MnTe, and NiO and Fe₂O₃ with a U, came out at 0.7 to 1.4 times their measured conductivities, but Cr₂O₃ at 3.4 times.", "The strongest bonds set the cubic forces' share, which says little of a loosely held atom.", "The carriers' medians are weighted by the heat that each mode carries, and that of the free path needn't be the product of the other two. These medians follow whichever modes still carry the heat, so more scattering can raise them.", "Branches are counted from the lowest at each wavevector.", "The phonons' mesh has 1,183 wavevectors, and a listed mode's share of the heat is that of all its equivalent wavevectors together. The modes nearest Γ also stand for the longer waves that the mesh misses, so their shares, and those of the lowest frequencies, depend on the mesh.", "Tunnelling between branches is in the conductivity, and is left out of the shares of the heat and of the medians.", "The heat capacity and the diffusivity too are the vibrations' alone.", "Wavevectors q are in the reciprocal axes of the conventional cell.", "The remaining notes are on the crystal's structure and ground state.", "In our tests on oxides, the gap in r²SCAN with a U missed measured ones by 0.5 eV on average, and was about as often too wide as too narrow.", "r²SCAN+U can choose the wrong magnetic order, or give one to a crystal that really has none."], "caution": "Some of these results are doubtful; see the notes after them.", "structure": {"cell": {"a": 3.866, "c": 7.925}, "sites": [["Ba", "1a", 0, 0, 0], ["Sr", "1b", 0, 0, 0.5], ["Mn", "2h", 0.5, 0.5, 0.2542], ["O", "1c", 0.5, 0.5, 0], ["O", "4i", 0, 0.5, 0.2871]], "relaxed_in": "r²SCAN+U (U = 1.7 eV on Mn)", "starting_structure": "a calculated one from the Alexandria database"}, "values": {"conductivity_W_per_m_K": 4.1, "conductivity_by_axis_W_per_m_K": {"a": 4.8, "b": 4.8, "c": 2.8}, "isotopically_pure_conductivity_W_per_m_K": 4.1, "conductivity_in_100_nm_grains_W_per_m_K": 3.1, "conductivity_by_axis_within_one_100_nm_grain_W_per_m_K": {"a": 3.7, "b": 3.7, "c": 2.0}, "frequency_below_which_heat_is_carried_in_100_nm_grains_cm-1": {"50%": 98, "90%": 288}, "percent_of_heat_by_the_lowest_three_branches_in_100_nm_grains": 52, "lattice_thermal_diffusivity_mm2_per_s": 1.4, "isochoric_heat_capacity_MJ_per_m3_K": 2.99, "heat_carriers": {"median_free_path_nm": 18, "median_speed_km_per_s": 3.3, "median_lifetime_ps": 5.7, "percent_of_heat_capacity_that_carries_half_the_heat": 0.71}, "frequency_below_which_heat_is_carried_cm-1": {"50%": 70, "90%": 277}, "percent_of_heat_by_frequency_cm-1": {"0 to 50": 31, "50 to 100": 31, "100 to 150": 9, "150 to 200": 5, "200 to 250": 9, "250 to 300": 7, "300 to 350": 2, "over 350": 4}, "percent_of_heat_by_branch": {"1": 17, "2": 25, "3": 23, "4": 3, "5": 3, "6": 3, "7 to 27": 27}, "modes_that_carry_the_most_heat": [{"branch": 2, "at": "q = (1/13, 0, 0)", "equivalent_wavevectors": 4, "frequency_cm-1": 31, "speed_km_per_s": 4.5, "lifetime_ps": 47, "percent_of_heat": 5.9}, {"branch": 3, "at": "q = (1/13, 0, 0)", "equivalent_wavevectors": 4, "frequency_cm-1": 44, "speed_km_per_s": 6.4, "lifetime_ps": 20, "percent_of_heat": 5.0}, {"branch": 2, "at": "q = (1/13, 0, 1/7)", "equivalent_wavevectors": 8, "frequency_cm-1": 37, "speed_km_per_s": 4.1, "lifetime_ps": 21, "percent_of_heat": 3.5}, {"branch": 3, "at": "q = (1/13, 0, 1/7)", "equivalent_wavevectors": 8, "frequency_cm-1": 55, "speed_km_per_s": 5.8, "lifetime_ps": 10, "percent_of_heat": 3.4}, {"branch": 1, "at": "q = (1/13, 0, 1/7)", "equivalent_wavevectors": 8, "frequency_cm-1": 32, "speed_km_per_s": 3.4, "lifetime_ps": 29, "percent_of_heat": 3.4}, {"branch": 3, "at": "q = (0, 0, 1/7)", "equivalent_wavevectors": 2, "frequency_cm-1": 34, "speed_km_per_s": 5.5, "lifetime_ps": 41, "percent_of_heat": 3.4}, {"branch": 3, "at": "q = (1/13, 1/13, 0)", "equivalent_wavevectors": 4, "frequency_cm-1": 68, "speed_km_per_s": 6.6, "lifetime_ps": 13, "percent_of_heat": 2.8}, {"branch": 3, "at": "q = (1/13, 1/13, 1/7)", "equivalent_wavevectors": 8, "frequency_cm-1": 73, "speed_km_per_s": 5.9, "lifetime_ps": 8.0, "percent_of_heat": 2.5}], "heat_capacity_weighted_anharmonic_linewidth_percent_of_frequency": 4.4, "cubic_forces_at_classical_thermal_displacements_percent_of_harmonic": 23, "four_phonon_percent_of_heat_carrying_phonons_scattering": 10, "tunnelling_percent_of_conductivity": 9}, "ground_state": {"method": "r²SCAN+U", "program": "dft", "energy_above_hull_meV_per_atom": 29, "magnetic_order": "antiferromagnetic"}, "notes_on_the_results": {"notes": ["The conductivity would be 11% higher without four-phonon scattering, and unchanged in the relaxation-time approximation.", "Our own correction for the longest sound waves, which phono3py's mesh samples poorly, gives 13% of the conductivity.", "The grains' walls are taken to scatter every phonon. The conductivity in grains includes 0.38 W/(m K) of tunnelling, which was calculated again with the walls' scattering added to the modes' widths. The values by axis within one grain include tunnelling.", "Tunnelling isn't calculated again for the mean values without four-phonon scattering and with one isotope of each element, but is held at 0.38 W/(m K).", "By the fitted force constants, the lowest optical mode at Γ is 111 cm⁻¹, moving the atoms mostly perpendicular to c, with 57% of its kinetic energy on Ba and 34% on Sr; and the lowest mode of the waves that double the cell, at Z, is 64 cm⁻¹, moving the atoms mostly perpendicular to c, with 70% of its kinetic energy on Ba, 18% on Mn and 11% on O. A mode can be low because its atoms are heavy, so these shares needn't show which atom is held most loosely.", "At 600 K its phonons are strongly damped. Heat then also shifts their frequencies, which is left out, and can change the value by a third or more.", "A separate calculation of its harmonic spectrum, by frozen waves, found no imaginary mode at its own wavevectors."]}, "run_times": {"this_property": ["Drawing of randomly displaced supercells: 1 s on 4 vCPUs (Intel Xeon).", "r²SCAN+U single point, 50 runs (spin-polarised): from 16 s (72 atoms, 2×2×2 k-mesh) to 2.1 min (90 atoms, 12 k-points) on 16 vCPUs, summing to 39 min.", "PBEsol+U single point, 5 runs (18 atoms, spin-polarised): from 5 s (36 k-points, light settings) to 14 s (150 k-points) on 4 vCPUs, summing to 48 s.", "PBEsol+U search for the lowest filling of the orbitals, 2 runs (18 atoms, 18 k-points, spin-polarised, light settings): 6 to 7 s each on 4 vCPUs (Intel Xeon).", "PBEsol+U relaxation (18 atoms, 36 k-points, spin-polarised, 6 steps): 15 s on 4 vCPUs (AMD EPYC).", "PBEsol+U single point with band energies (18 atoms, 150 k-points, bands at 45 k-points, spin-polarised): 15 s on 16 vCPUs (Intel Xeon).", "PBEsol+U single point with band energies (18 atoms, 150 k-points, bands at 3 k-points, spin-polarised): 17 s on 4 vCPUs (Intel Xeon).", "PBEsol+U DFPT permittivity and Born charges with their ground state (18 atoms, 96 k-points, further k-points of its own for the field's response, spin-polarised): 48 s on 16 vCPUs (Intel Xeon).", "phono3py and FourPhonon, phonon Boltzmann transport with three-phonon scattering and randomly sampled four-phonon processes, after a fit of force constants to given forces (9 atoms, 1,183 three-phonon q-points): 3.2 min on 16 vCPUs (AMD EPYC).", "Together these used 12 vCPU-hours."]}}